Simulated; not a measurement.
{"step": "RhCl(CO)2* → Rh(CO)2* + Cl*", "covered_by": "Cl*, 3 in the cell, or 3.0 a nm²", "face": "Rh(111)", "about": "Part of a network of reactions for the thermal atomic layer deposition of Rh on itself. The slab was cut from the crystal at rev-vdW-DF2's lattice (a = 3.811 Å), and is 6.6 Å thick, with its lowest 50% of atoms held. In rev-vdW-DF2's tests of this slab with Cl, CO and an adatom, a finer k-mesh than the energies' moved an energy of adsorption by up to 0.01 eV (0.6%), a wider cell (where the site was the same) by 0.04 eV (2.1%), and more held layers by 0.06 eV (3.0%), where the percentages are of those energies' mean size. The clean slab has no moment in rev-vdW-DF2, but r²SCAN+rVV10 has a magnetic state that is 3 meV an atom lower, which isn't used.", "method": "Plane-wave PAW DFT in our DFT code. rev-vdW-DF2 made the structures and vibrations, from starts that learned potentials proposed, and r²SCAN+rVV10, optB88-vdW and RPBE are single points on those structures. optB88-vdW is close kin to rev-vdW-DF2, so their agreement shows little. RPBE has no dispersion, so it binds large fragments too weakly, to the slab and to each other. A star marks what is adsorbed. Energies are electronic, with no zero-point energy unless they say so. PET-MAD ran with D3 dispersion. The slab is Rh64, with its lowest 32 atoms held, in a cell of 1.01 nm² by 25 Å, with a dipole correction. Its k-mesh is 2×2 shifted for structures and 3×3 shifted for energies, which are extrapolated from a Gaussian smearing of 0.2 eV. Each energy had a search for lower electronic states. rev-vdW-DF2's also tested for a magnet, and the other methods have spin only where it found one. In a bond or a structure the slab's atoms are marked (s) and the layer's (l), and z is from the slab's highest atom under the layer alone. Atoms count as bonded within 1.22 times the sum of their covalent radii plus 0.1 Å, and hollows of different stacking aren't told apart. Wavenumbers are with the slab held still, so by the reduced mass the stretch of a bond to one of its atoms is too low, by up to about half where that atom is much the lighter. The layer is held still too, so the stretch of a heavy atom's bond to one of its light atoms can be several times too low. The layer's copies are spectators, and whatever the equation names is added to them. Every structure has that same count, which stay whole on the slab but are arranged anew, and its energy is taken against the layer alone, as its own search arranged it, which needn't be the lowest way. What is added can squeeze the spectators into the rest of a small cell, which can cost more than on a wide face at this coverage. Only a metal atom that is added, bare or in a complex, may bond to spectators, and not if one of its ligands is their like. Any other bond to one counts as another species, and so as another step. Whether such a layer would form, or last at a process's temperature, isn't tested here. Each reactant and product is at its lowest found, in a cell of its own with the whole layer. But RhCl(CO)2* was sought by landing the free molecule, so a lower form may lie behind a barrier. A path may pass through such a form, and the values still count from the given one.", "the_layer_alone_in_rev-vdW-DF2": {"copies_by_their_bonds": {"Cl to 3 Rh": 3}}, "search": "The learned potential PET-MAD began 18 scans and 40 guesses with the bonds half made, tried tops in 64 further arrangements of the spectators, and refined the lowest. DFT tried 3 of its lowest paths, and a lower one may exist. Moves between sites, of the spectators too, are taken to be faster than the step.", "known_errors": ["Against 15 barriers of small molecules on Ru, Rh, Ir and NiAl, derived from measurements (three are those of functionals that match molecular beams, one of them RPBE), the mean absolute error was 0.41 eV (46% of the mean size) in rev-vdW-DF2, 0.50 (55%) in r²SCAN+rVV10, 0.35 (39%) in optB88-vdW and 0.16 (18%) in RPBE. On average rev-vdW-DF2 put the 7 from the gas 0.56 eV (77%) too low, the 5 splittings on the surface 0.29 eV (31%) too low and the 3 recombinations 0.28 eV (22%) too high. In rev-vdW-DF2, 29 differences between them of over 0.2 eV (0.87 on average) were 58% off, and 86% had the right sign. So rev-vdW-DF2 missed our pass mark (0.2 eV and 25%, with differences under 50% off and 85% right in sign). RPBE met it. Trends between faces are barely tested. No measured case had a halogen, a precursor or a large ligand, or was on Mo or a silicide.", "In all 26 whole reactions that were checked against tabulated enthalpies (of metal halides, carbonyls and RuO₄), all four methods put the way from the gaseous precursor to the film too far uphill, by a mean 1.6 to 1.9 eV a molecule (47% to 57% of the mean size). Their spread doesn't show this error, and how it's shared among the steps is unknown.", "That check is of clean faces. Among spectators only two values were checked, water's binding among O on Ru and CO's barrier to burning among O on Rh (with 0.44 of a layer, against the measured 0.5), and the mean absolute error was 0.18 eV (20% of the mean size) in rev-vdW-DF2, 0.33 (37%) in r²SCAN+rVV10, 0.18 (21%) in optB88-vdW and 0.27 (30%) in RPBE. These are too few for a pass.", "A lower arrangement may exist. A fragment that is no step's reactant has seldom had such a start.", "Of 161 random states and tops on covered faces, a search twice as long from another seed found one lower by over 0.1 eV for 29 (18%), by 1.12 eV at most, and only a higher one for 25. It found one for 1 of the 2 that had none.", "In 14 random cases with no spin in the narrower cells, VASP's r²SCAN+rVV10 gave the saddles' heights over their two ends within 0.008 eV of this program's on average (1.0% of their mean size), and 0.04 eV at worst."], "outcome": "The top is a saddle that was converged on DFT's forces, with a negative curvature along its mode. DFT relaxations from its two sides gave the structures before and after it. Those could stop at 0.05 eV/Å, so either may be a shelf and no true minimum.", "top_above_the_reactants_eV": {"covered": {"rev-vdW-DF2": 0.45, "r²SCAN+rVV10": 0.48, "optB88-vdW": 0.44, "RPBE": 0.42, "range": "0.06 eV, 13% of their mean size (0.04 eV without RPBE)"}, "clean": {"rev-vdW-DF2": 0.23, "r²SCAN+rVV10": 0.25, "optB88-vdW": 0.24, "RPBE": 0.19}}, "top_above_the_free_molecule_eV": {"covered": {"rev-vdW-DF2": -3.0, "r²SCAN+rVV10": -3.48, "optB88-vdW": -3.0, "RPBE": -1.23, "range": "2.25 eV, 84% of their mean size (0.48 eV without RPBE)", "signs": "agree"}, "clean": {"rev-vdW-DF2": -3.34, "r²SCAN+rVV10": -3.88, "optB88-vdW": -3.3, "RPBE": -1.73}}, "rise_of_the_top_from_the_clean_face_eV": {"rev-vdW-DF2": 0.34, "r²SCAN+rVV10": 0.41, "optB88-vdW": 0.3, "RPBE": 0.5, "range": "0.20 eV, 52% of their mean size (0.11 eV without RPBE)", "signs": "agree"}, "entrance": "PET-MAD pressed the molecule through the layer onto the slab and lifted it off in several ways, and DFT relaxed only the highest point of the lowest one or two, with the height of its centre held and springs that keep its bonds from stretching far, which can raise it. A point whose layer then moved by over 0.8 Å is passed over, so the easiest way in may be lower. It lay 2.5 Å from the slab, and at -0.51 eV against the free molecule in rev-vdW-DF2. So no clear barrier over the gas was seen, but the potential may hide one further in.", "rates": {"about": "By transition-state theory, at kT/h over the highest in free energy of the top and the two sides, with no tunnelling, diffusion or count of equivalent paths. Where two fragments meet, a constant is per site, and is to be multiplied by both coverages. The adsorbate's atoms vibrate harmonically on a rigid slab, with imaginary modes and those under 50 cm⁻¹ raised to that, which understates the entropy of what is loosely bound. They leave out the layer's own vibrations and the entropy of its arrangements. The products apart have no energy here, so no rise to them is counted.", "°C": [200, 300, 400], "forward": {"rev-vdW-DF2_zero_point_change_to_the_top_eV": -0.01, "rev-vdW-DF2_prefactor_over_the_top_at_300_°C_per_s": "3.3e+12", "log10_rate_constant_per_s": {"rev-vdW-DF2": [7.8, 8.6, 9.2], "r²SCAN+rVV10": [7.5, 8.4, 9.0], "optB88-vdW": [7.9, 8.7, 9.3], "RPBE": [8.2, 8.9, 9.5], "range": [0.7, 0.5, 0.5], "range_without_RPBE": [0.4, 0.3, 0.3]}}, "from_the_gas": {"about": "Of an ideal gas that is trapped at every collision, and then either leaves or takes this step, on 15 sites a nm². It assumes a free way to where the path begins, which may be a ready hole in the layer, so the real chance may be orders of magnitude lower.", "collisions_per_site_and_s_at_10_Pa": [5800.0, 5300.0, 4900.0], "log10_chance_per_collision_if_the_way_in_is_free": {"rev-vdW-DF2": [0.0, 0.0, 0.0], "r²SCAN+rVV10": [0.0, 0.0, 0.0], "optB88-vdW": [0.0, 0.0, 0.0], "RPBE": [0.0, 0.0, 0.0], "range": [0.0, 0.0, 0.0], "range_without_RPBE": [0.0, 0.0, 0.0]}}}, "in_rev-vdW-DF2": {"apart": {"RhCl(CO)2*": "Rh to 3 Rh; C to 1 Rh (×2); Cl to 1 Rh"}, "along_the_path": {"before": {"eV_against_the_top_on_the_structures_mesh": -0.46, "parting_Rh1–Cl6_Å": 2.58, "bonded": "Rh to 3 Rh; C to 1 Rh (×2); Cl to 2 Rh"}, "top": {"eV_against_the_top_on_the_structures_mesh": 0.0, "parting_Rh1–Cl6_Å": 4.36, "bonded": "Rh to 3 Rh; C to 1 Rh (×2); Cl to 2 Rh"}, "after": {"eV_against_the_top_on_the_structures_mesh": -0.13, "parting_Rh1–Cl6_Å": 5.02, "bonded": "Rh to 3 Rh; C to 1 Rh (×2); Cl to 3 Rh"}}, "at_the_top": {"bonds_to_the_slab_Å": {"Rh1–Rh(s)": [2.52, 2.69, 2.69], "C2–Rh(s)": [1.97], "C4–Rh(s)": [1.96], "Cl6–Rh(s)": [2.36, 2.44]}, "own_bonds_Å": {"Rh1–C2": 1.99, "C2–O3": 1.18, "Rh1–C4": 1.99, "C4–O5": 1.18}, "bader_charge_e": -0.59, "bader_charges_e": {"Rh1": 0.27, "C2": 0.83, "O3": -1.07, "C4": 0.83, "O5": -1.07, "Cl6": -0.38}, "work_function_eV": {"the_layer_alone": 5.26, "with_it": 5.51}, "wavenumbers_cm-1": "56i 57 73 80 95 141 163 205 211 245 370 383 392 421 427 494 1791 1809", "to_the_nearest_spectators_Å": ["O3–Cl(l) 3.48", "Cl6–Cl(l) 3.58", "O3–Cl(l) 3.70"], "structure_Å": "Rh1 0.00 0.00 2.13; C2 -1.83 0.77 2.09; O3 -2.51 1.06 3.01; C4 -0.44 -1.94 2.07; O5 -0.69 -2.66 2.97; Cl6 1.71 4.01 1.98; Rh(s) -1.68 0.66 0.13; Rh(s) -0.29 -1.76 0.12; Rh(s) 1.08 0.61 -0.07; Rh(s) 2.37 2.93 -0.02; Rh(s) 1.04 5.24 -0.02; Cl(l) -5.77 1.48 1.88; Cl(l) 1.03 7.52 1.98; Cl(l) -2.99 4.53 1.84"}}, "run_times": ["a search for a fragment's layers with the learned potential PET-MAD (80 atoms): 1,320 s on 16 vCPUs (AMD EPYC).", "anneals by molecular dynamics, and relaxations with a learned potential, and not DFT (67 atoms): 103 s on one shared H100.", "relaxations with a learned potential, and not DFT (67 atoms): 1 s on one shared H100.", "rev-vdW-DF2 relaxation of a slab in our DFT code, 4 runs (67 atoms): 30 to 43 s each on 16 vCPUs (AMD EPYC).", "rev-vdW-DF2 single point on a slab in our DFT code, with a search for lower electronic states, 4 runs (67 to 73 atoms): 25 to 279 s each on 16 vCPUs (AMD EPYC).", "a search for a fragment's poses with the learned potential PET-MAD (70 atoms): 605 s on 16 vCPUs (AMD EPYC).", "a search for a step's saddles with the learned potential PET-MAD, 2 runs (70 to 73 atoms): 454 to 633 s each on 16 vCPUs (AMD EPYC).", "a search for a fragment's poses among spectators with the learned potential PET-MAD (73 atoms): 411 s on 16 vCPUs (AMD EPYC).", "rev-vdW-DF2 search for a saddle and its ends in our DFT code, with the learned potential PET-MAD choosing the steps (73 atoms): 674 s on 16 vCPUs (AMD EPYC).", "r²SCAN+rVV10 single point on a slab in our DFT code, with a search for lower electronic states, 2 runs (67 to 73 atoms): 110 to 144 s each on 16 vCPUs (AMD EPYC).", "optB88-vdW single point on a slab in our DFT code, with a search for lower electronic states, 2 runs (67 to 73 atoms): 43 to 44 s each on 16 vCPUs (AMD EPYC).", "RPBE single point on a slab in our DFT code, with a search for lower electronic states, 2 runs (67 to 73 atoms): 35 to 37 s each on 16 vCPUs (AMD EPYC).", "rev-vdW-DF2 force constants of an adsorbate by finite differences in our DFT code (73 atoms): 479 s on 16 vCPUs (AMD EPYC)."]}